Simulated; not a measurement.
{"formula": "LiAcHf2N4", "space_group": "Cmcm", "property": "effective masses", "method": {"name": "r²SCAN without spin–orbit coupling or phonons, as the bare bands' conductivity masses, averaged over each edge's carriers at 300 K", "program": "The DFT code and BoltzTraP2 26.3.1"}, "notes": ["A carrier's mass is the harmonic mean over directions.", "The distance to the next band is the least at one k-point, among the states within 0.1 eV of the edge.", "Spin–orbit coupling on its heavy atoms can change the masses markedly.", "Coordinates of k are in the reciprocal axes of the conventional cell."], "caution": "Some of these results are doubtful; see the notes after them.", "values": {"electron_mass_mₑ": 0.36, "electron_masses_by_direction_mₑ": {"along a": 0.22, "along b": 0.49, "along c": 0.62}, "electron_density_of_states_mass_mₑ": 0.4, "effective_density_of_conduction_states_at_300_K_per_cm3": 6.3e+18, "conduction_bottom_at": "zone-boundary point k = (0, 1, 0)", "distance_to_the_next_conduction_band_eV": 0.77, "hole_mass_mₑ": 1.0, "hole_masses_by_direction_mₑ": {"along c": 0.47, "along a": 1.7, "along b": 5.3}, "hole_density_of_states_mass_mₑ": 1.8, "effective_density_of_valence_states_at_300_K_per_cm3": 5.8e+19, "valence_top_at": "Γ", "distance_to_the_next_valence_band_eV": 0.02}, "structure": {"cell": {"a": 3.335, "b": 10.957, "c": 11.166}, "sites": [["Li", "4c", 0, 0.1657, 0.25], ["Ac", "4c", 0, 0.8964, 0.25], ["Hf", "8f", 0, 0.3643, 0.5573], ["N", "4a", 0, 0, 0], ["N", "4c", 0, 0.5743, 0.25], ["N", "8f", 0, 0.2595, 0.1055]], "relaxed_in": "r²SCAN", "starting_structure": "a calculated one from the Alexandria database"}, "ground_state": {"method": "r²SCAN", "program": "dft", "energy_above_hull_meV_per_atom": 0, "magnetic_order": "none"}, "notes_on_the_results": {"notes": ["The gap of these bands, 0.41 eV, is well under HSE06's with spin–orbit coupling, 0.89, so a light band's mass is probably too light.", "The remaining notes are on the crystal's structure and ground state.", "In r²SCAN, a gap as narrow as this crystal's is often half the real one, or less."], "on_the_method": {"known_error": "These bands' gap is far from HSE06's, which our tests don't cover, and a light band's mass can then be off by a factor of two or more."}}, "run_times": {"this_property": ["r²SCAN single point with band energies, 6 runs (16 atoms, 108 k-points): from 10 s (bands at 66 k-points) to 59 s (bands at 320 k-points) on 16 vCPUs (Intel Xeon), summing to 3.6 min.", "BoltzTraP2, band interpolation and Boltzmann transport (16 atoms, 6 bands, 669 irreducible k-points): 32 s on 4 vCPUs (Intel Xeon).", "Together these used 61 vCPU-minutes."]}}